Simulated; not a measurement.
{"reaction": "Ti(SiMe3)Cl3 → TiCl3 + SiMe3", "what": "Loss of SiMe3 from trichloro(trimethylsilyl)titanium as a radical, in the gas", "ligands": {"SiMe3": "trimethylsilyl"}, "about": "Each species is calculated as one uncharged molecule in vacuum, in its lowest form found, whatever its form in a real solid, liquid or vapour. Molecules are chosen to fill series, and some have never been made.", "series": ["Loss of SiMe3 from M(SiMe3)Cl3 as a radical, in the gas", "Loss of X from TiCl3X as a radical, in the gas", "Loss of SiMe3 from Ti(SiMe3)Z3 as a radical, in the gas"], "method": {"program": "The DFT code, in Gaussian basis sets, with all electrons and scalar relativity (X2C).", "structures": "Shapes, conformers and spins were searched with the learned potential OrbMol-v2. The lowest few of each spin were then relaxed in PBE0-D3(BJ), which also gave the harmonic vibrations. That used x2c-TZVPPall on C and H, and the energies' basis on other atoms.", "energies": "Single points on those structures, each with a search for lower electronic states, in x2c-TZVPPall (quadruple zeta from K on) with added diffuse functions, and with no counterpoise correction. Open shells are unrestricted, and so is a singlet where that lowers it. Each species has the spin that is lowest in ωB97M-V, which is the main method. ωB97M(2) is a double hybrid. Its second-order term can fail badly for a partly filled d shell, above all in the first row.", "CCSD(T)": "On restricted Hartree–Fock orbitals, in x2c-TZVPPall, plus MP2's change on going to x2c-QZVPPall with added diffuse functions. Hf to Hg instead have cc-pwCVTZ-PP and cc-pwCVQZ-PP, with core potentials. The valence is correlated, with any shells just under it, and the rest is frozen. It isn't extrapolated to a complete basis.", "thermal_terms": "An ideal gas at 1 bar, of rigid rotors with PBE0-D3(BJ)'s unscaled harmonic vibrations. The entropy of modes under about 100 cm⁻¹ is damped by Grimme's formula. Only one conformer counts, so entropies and free energies of floppy molecules are rough. All the methods share these terms, and the spin–orbit shift.", "charges_and_bond_orders": "Intrinsic charges and spin populations come from the DFT code's own form of intrinsic atomic orbitals, and bond orders are Wiberg–Mayer indices in similar orbitals.", "spin_orbit_coupling": "Only degenerate radicals' first-order lowering is counted, from their PBE0 orbitals, or for a free atom from the DFT code's built-in PBE atom."}, "check_against_measurements": "This reaction counts as unchecked, as the check had too few cases like it. On 30 measured transition metals' bond enthalpies (nearly all to F, Cl or methyl, and none of them to Zr or Hf), ωB97M-V is off by a mean of 18 kJ/mol (4.8%), and passes the marks that were set beforehand.", "check_of_the_search": "Of 139 random reactions that were searched again, with 2.5 times the effort and other random starts, 0 of 263 species and 2 of 32 saddles came out over 4 kJ/mol lower. The largest fall in a barrier was 41 kJ/mol (13%). The reaction enthalpies moved by a mean of 0.1 kJ/mol (0.04%). That leaves out 1 whose repeat hadn't ended.", "products_less_reactants": {"enthalpy_at_298_K_kJ_per_mol": {"ωB97M-V": 181.0, "PBE0-D3(BJ)": 175.8, "r²SCAN-D4": 183.6, "ωB97M(2)": 192.4, "CCSD(T)": 198.4}, "agreement": "The 5 values agree on its sign. They span 23 kJ/mol, or 12% of ωB97M-V's.", "its_parts_kJ_per_mol": {"ωB97M-V electronic energy": 187.7, "spin–orbit shift": 0.0, "PBE0-D3(BJ) zero-point energy": -5.8, "heating to 298 K": -1.0}, "PBE0-D3(BJ)_entropy_at_298_K_J_per_mol_K": 178, "ωB97M-V_Gibbs_energy_at_1_bar_kJ_per_mol": {"298 K": 128, "500 K": 90, "700 K": 52}, "D3(BJ)_dispersion's_part_of_PBE0's_value_kJ_per_mol": 22.3}, "the_broken_bond_in_PBE0-D3(BJ)": {"ligand": "SiMe3", "distances_Å": {"Ti–Si": 2.562}, "bond_order": 0.83, "relaxed_force_constant_N_per_m": 115, "ligand's_intrinsic_charge_e": 0.05, "ligand's_Bader_charge_e": 0.09, "electronic_energy_to_part_the_unrelaxed_fragments_kJ_per_mol": 186, "their_relaxation_afterwards_kJ_per_mol": {"the rest": -3, "the ligand": 0}}, "ceilings_on_the_rate": {"method": "A rough ceiling, as no path was searched: the equilibrium constant, times the rate at which the two products would rejoin if every collision of hard spheres 5 Å across did so, and at most kT/h. A barrier to rejoining, a change of spin or the need to line up makes the real rate lower, perhaps by powers of ten. It's the forward rate alone, in the high-pressure limit, so a small molecule at a reactor's pressure can be far slower, and a surface far faster. The rates aren't checked against measurements, and an error of 10 kJ/mol changes one 8-fold at 300 °C. The methods share their entropies, whose error can be tenfold too, and isn't in the spread.", "200 °C": {"log10_of_the_rate_per_s": {"ωB97M-V": -0.7, "PBE0-D3(BJ)": -0.2, "r²SCAN-D4": -1.0, "ωB97M(2)": -2.0, "CCSD(T)": -2.6}, "spread_across_methods_in_powers_of_ten": 2.5, "in_ωB97M-V": {"set_by": "the products' parting", "ΔH_kJ_per_mol": 178, "log10_of_the_prefactor_of_exp(−ΔH/RT)_per_s": 19.0}}, "300 °C": {"log10_of_the_rate_per_s": {"ωB97M-V": 2.8, "PBE0-D3(BJ)": 3.2, "r²SCAN-D4": 2.5, "ωB97M(2)": 1.7, "CCSD(T)": 1.2}, "spread_across_methods_in_powers_of_ten": 2.1, "in_ωB97M-V": {"set_by": "the products' parting", "ΔH_kJ_per_mol": 177, "log10_of_the_prefactor_of_exp(−ΔH/RT)_per_s": 18.9}}, "400 °C": {"log10_of_the_rate_per_s": {"ωB97M-V": 5.2, "PBE0-D3(BJ)": 5.6, "r²SCAN-D4": 5.0, "ωB97M(2)": 4.3, "CCSD(T)": 3.9}, "spread_across_methods_in_powers_of_ten": 1.7, "in_ωB97M-V": {"set_by": "the products' parting", "ΔH_kJ_per_mol": 175, "log10_of_the_prefactor_of_exp(−ΔH/RT)_per_s": 18.8}}}, "species": [{"species": "Ti(SiMe3)Cl3", "name": "trichloro(trimethylsilyl)titanium", "formula": "C3H9Cl3SiTi", "spin": "singlet", "starts_relaxed": {"by the learned potential": 16, "by DFT, until clearly higher": 1}, "in_PBE0-D3(BJ)": {"bonds_to_the_centre": [{"ligand": "SiMe3", "count": 1, "distances_Å": {"Ti–Si": 2.562}, "bond_order": 0.83, "relaxed_force_constant_N_per_m": 115, "ligand's_intrinsic_charge_e": 0.05}, {"ligand": "Cl", "count": 3, "distances_Å": {"Ti–Cl": 2.183}, "bond_order": 0.99, "relaxed_force_constant_N_per_m": 243, "ligand's_intrinsic_charge_e": -0.36}], "angles_degrees": {"Cl–Ti–Cl": [118, 119], "Cl–Ti–Si": [97]}, "centre's_charge_e": {"intrinsic": 1.05, "Bader": 1.67}, "dipole_moment_D": 1.92, "highest_filled_level_eV": -7.07, "orbital_gap_eV": 4.3, "zero_point_energy_kJ_per_mol": 303.1, "entropy_at_298_K_J_per_mol_K": 492, "strongest_harmonic_infrared_bands_[cm⁻¹,km/mol]": [[504, 239], [738, 23], [853, 260], [862, 107], [1264, 62]], "atoms_Å": "Ti 0.000 0.000 0.000; C -0.505 3.316 -1.330; Si 0.602 1.843 -1.675; C 2.407 2.285 -1.426; C 0.306 1.171 -3.401; H -1.558 3.055 -1.448; H -0.273 4.123 -2.031; H -0.357 3.692 -0.317; H 2.587 2.651 -0.415; H 3.052 1.422 -1.599; H 2.693 3.072 -2.130; H 0.929 0.296 -3.596; H -0.738 0.886 -3.540; H 0.553 1.938 -4.141; Cl 1.444 -1.477 -0.704; Cl -2.091 -0.229 -0.586; Cl 0.465 1.127 1.810"}}, {"species": "TiCl3", "name": "titanium trichloride", "formula": "Cl3Ti", "spin": "doublet", "⟨S²⟩_in_ωB97M-V": 0.753, "starts_relaxed": {"by the learned potential": 16, "by DFT, until clearly higher": 5}, "in_PBE0-D3(BJ)": {"bonds_to_the_centre": [{"ligand": "Cl", "count": 3, "distances_Å": {"Ti–Cl": 2.19}, "bond_order": 0.99, "relaxed_force_constant_N_per_m": 248, "ligand's_intrinsic_charge_e": -0.4}], "angles_degrees": {"Cl–Ti–Cl": [120]}, "centre's_charge_e": {"intrinsic": 1.18, "Bader": 1.81}, "centre's_intrinsic_spin_population": 1.08, "dipole_moment_D": 0.0, "highest_filled_level_eV": -7.67, "orbital_gap_eV": 4.49, "zero_point_energy_kJ_per_mol": 9.9, "entropy_at_298_K_J_per_mol_K": 333, "strongest_harmonic_infrared_bands_[cm⁻¹,km/mol]": [[503, 340]], "atoms_Å": "Ti 0.000 0.000 0.000; Cl 0.498 -2.129 0.122; Cl -1.982 0.623 -0.694; Cl 1.484 1.506 0.572"}}, {"species": "SiMe3", "name": "trimethylsilyl radical", "formula": "C3H9Si", "smiles": "C[Si](C)C", "spin": "doublet", "⟨S²⟩_in_ωB97M-V": 0.751}], "run_times": ["search over shapes, conformers and spins, with the learned potential OrbMol-v2, 3 runs (4 to 17 atoms): 17 to 62 s each on 4 vCPUs (AMD EPYC).", "PBE0-D3(BJ) relaxations and vibrations, in the DFT code (17 atoms): 349 s on 8 vCPUs (AMD EPYC).", "single points in four functionals, with PBE0's charges and bond orders, in the DFT code (17 atoms): 376 s on 8 vCPUs (AMD EPYC).", "PBE0-D3(BJ) relaxations and vibrations, in the DFT code, 2 runs (4 to 13 atoms): 36 to 280 s each on 4 vCPUs (AMD EPYC).", "single points in four functionals, with PBE0's charges and bond orders, in the DFT code, 2 runs (4 to 13 atoms): 38 to 59 s each on 4 vCPUs (AMD EPYC).", "CCSD(T) in a triple-zeta basis, and MP2 in a quadruple-zeta one, in the DFT code, 2 runs (13 to 17 atoms): 49 to 964 s each on 16 vCPUs (AMD EPYC).", "CCSD(T) in a triple-zeta basis, and MP2 in a quadruple-zeta one, in the DFT code (4 atoms): 104 s on 8 vCPUs (AMD EPYC).", "PBE0-D3(BJ) single points of the two unrelaxed fragments, in the DFT code (4 atoms): 13 s on 4 vCPUs (AMD EPYC)."]}